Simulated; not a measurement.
{"formula": "HfPd5Al4", "space_group": "P4/mmm", "property": "Bader charges", "method": {"name": "r²SCAN, with Bader's analysis of the density", "program": "our DFT code", "known_error": "In our tests on over 100 crystals, our DFT code's and VASP's mean charges of an element differed by 0.01 e in the median, and by about 0.3 e at most, in perchlorates, where our DFT code's match a calculation with all the electrons."}, "notes": ["Sites are numbered by element in the order of the structure's list, and are given only where an element's atoms differ by 0.05 e or more.", "A Bader charge is not an oxidation state: in a salt it's usually smaller, and in an alloy it also counts how the atoms share the space.", "Our own script averages the atoms' charges, and gives any maximum of the density on a bond between two like atoms of a non-metal or metalloid to those atoms.", "Electrons between the atoms, as in an electride, count as an atom's unless the density has a maximum there.", "The values leave out spin–orbit coupling."], "caution": "The crystal's structure or ground state is in some doubt; see the notes after the results.", "structure": {"cell": {"a": 3.04, "c": 16.139}, "sites": [["Hf", "1a", 0, 0, 0], ["Pd", "1d", 0.5, 0.5, 0.5], ["Pd", "2h", 0.5, 0.5, 0.1222], ["Pd", "2h", 0.5, 0.5, 0.3094], ["Al", "2g", 0, 0, 0.2136], ["Al", "2g", 0, 0, 0.4051]], "relaxed_in": "r²SCAN", "starting_structure": "a calculated one from the Alexandria database"}, "values": {"mean_charges_e": {"Hf": 1.39, "Pd": -1.73, "Al": 1.81}, "charges_of_unlike_sites_e": {"Pd1": -1.82, "Pd2": -1.64, "Pd3": -1.77}, "mean_basin_volumes_Å3": {"Hf": 14.7, "Pd": 21.6, "Al": 6.6}}, "ground_state": {"method": "r²SCAN", "program": "our DFT code", "energy_above_hull_meV_per_atom": 50, "magnetic_order": "antiferromagnetic", "kind_of_order_is_decided_in_this_method": false}, "notes_on_the_results": {"notes": ["The remaining notes are on the crystal's structure and ground state.", "The magnetic order is undecided, since the lowest states are too close to rank with confidence. DFT often gives a metal weak moments that the real one lacks, so this one's may not be real."]}, "run_times": {"this_property": ["Our DFT code, r²SCAN single point with Bader charges, 2 runs (20 atoms, 288 k-points, spin-polarised): 49 to 57 s each on 16 vCPUs (AMD EPYC)."]}}